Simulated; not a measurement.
{"material": "amorphous Hf₀.₈Sc₀.₂O₁.₉ on 4H-SiC", "family": "amorphous insulators on GaN and silicon carbide", "design": {"channel": "4H-SiC", "host": "Hf", "guest": "Sc", "share": 0.2, "nitrogen": 0}, "what": "one cell of amorphous Hf₀.₈Sc₀.₂O₁.₉", "formula": "Hf24Sc6O57", "method": "Quenched from the melt with the learned potential PET-MAD, which also gave the vibrations, and relaxed with its cell in r²SCAN (our DFT code). The gap with vibrations is from one snapshot, so its difference from the gap at rest is noisy. A gap is at Γ. It passes over one filled level for every 20 anions, and up to as many empty ones that are spread over fewer than ten atoms. The optical permittivity is from r²SCAN in VASP.", "check_against_measurements": {"summary": "Barriers for holes were compared with 18 photoemission values from three groups, mostly of simple oxides on GaN. A change of insulator within one group's values was 0.63 eV off, against 1.03 eV for predicting no change, but among the metal oxides alone it was hardly better than predicting no change. Barriers for electrons failed the same check (1.6 eV off, no better than no change), and oxynitrides, the interface's own dipole and the other properties are unchecked.", "properties": {"barrier for holes": {"bar": "missed, with an error in a change of 0.63 eV, where 0.5 was allowed and predicting no change gives 1.03", "least_change_taken_as_resolved": "0.65 eV"}}, "failed": {"barrier for electrons": "an error in a change of 1.63 eV, against a bar of 0.50 and 1.60 for predicting no change"}}, "known_limit": "Against 12 measured cases on GaN and SiC, ten of this method's conduction edges were within about 0.8 eV, as often high as low. MgO's was about 3 eV too low, and that of an oxide of Al and Ti 1.5 eV too high. So a change in the barrier for electrons between insulators was no better than predicting none.", "caveats": ["By our own rule, a cell is partly crystallised if its cations' strongest Bragg peak is over half a perfect crystal's. Glassy ones have 0.15 to 0.4 of it, and some lie between.", "The hybrid's gaps of these glasses can miss those of real films by about 2 eV either way. Silica's is 9.9 eV against a measured 8.9 (Afanas'ev and Stesmans, 2000), and MgO's barriers on GaN are 2.3 eV for holes and 0.1 for electrons, against a measured 1.2 and 2.8 (Supardan and colleagues, 2019)."], "quench_ps": 14.4, "partly_crystallised": false, "density_g_cm3": 8.144, "optical_permittivity_zz": 4.1, "gap_ev": {"r2scan": 4.519, "hse06": 5.697, "dielectric_dependent_pbe0": 6.399, "dielectric_dependent_pbe0_with_vibrations": 6.193}, "cations": {"Hf": {"anions_around": 6.333, "median_bond_angstrom": 2.103}, "Sc": {"anions_around": 6.0, "median_bond_angstrom": 2.15}}, "largest_force_left_ev_angstrom": 0.052, "structure_from_learned_potential": {"lattice_angstrom": [[10.323, 0.0, 0.0], [0.0, 10.323, 0.0], [0.0, 0.0, 10.323]], "sites_fractional": [["O", 0.8463, 0.4522, 0.1609], ["O", 0.7574, 0.9589, 0.2733], ["Hf", 0.2989, 0.8143, 0.4765], ["Hf", 0.6308, 0.7208, 0.5677], ["O", 0.6532, 0.0365, 0.7897], ["Sc", 0.3024, 0.2493, 0.1545], ["Hf", 0.2084, 0.4935, 0.6711], ["O", 0.4847, 0.7463, 0.3861], ["O", 0.2247, 0.0496, 0.5208], ["O", 0.1261, 0.4132, 0.8723], ["O", 0.7598, 0.2174, 0.2757], ["O", 0.3994, 0.8926, 0.8946], ["O", 0.4705, 0.8648, 0.6019], ["O", 0.2663, 0.6664, 0.3258], ["O", 0.7196, 0.9022, 0.533], ["Hf", 0.1424, 0.0323, 0.3299], ["O", 0.0955, 0.3209, 0.1554], ["O", 0.704, 0.059, 0.0348], ["Hf", 0.9849, 0.4186, 0.0162], ["Sc", 0.9055, 0.5474, 0.5138], ["Sc", 0.1402, 0.9465, 0.9899], ["Hf", 0.5203, 0.034, 0.9441], ["O", 0.1655, 0.0593, 0.8156], ["Sc", 0.5991, 0.0896, 0.2568], ["O", 0.0137, 0.3455, 0.4354], ["O", 0.2423, 0.2011, 0.3301], ["O", 0.895, 0.7575, 0.2068], ["O", 0.5275, 0.2585, 0.1474], ["Hf", 0.4797, 0.4573, 0.108], ["Hf", 0.8612, 0.2302, 0.4361], ["O", 0.1096, 0.7419, 0.8968], ["Hf", 0.8337, 0.102, 0.8569], ["O", 0.8651, 0.2645, 0.9654], ["O", 0.4807, 0.1977, 0.6413], ["Hf", 0.7928, 0.8756, 0.0813], ["Hf", 0.5828, 0.0388, 0.591], ["Hf", 0.0808, 0.001, 0.6508], ["O", 0.3275, 0.4359, 0.2461], ["Hf", 0.4156, 0.5358, 0.4072], ["O", 0.7181, 0.1768, 0.5568], ["O", 0.04, 0.5785, 0.6577], ["O", 0.9531, 0.8571, 0.6581], ["O", 0.9409, 0.1311, 0.7046], ["Sc", 0.7298, 0.3033, 0.1058], ["Hf", 0.2342, 0.6096, 0.9892], ["O", 0.248, 0.2953, 0.682], ["O", 0.0207, 0.5911, 0.3611], ["O", 0.9672, 0.0565, 0.4375], ["O", 0.4167, 0.638, 0.0608], ["O", 0.4979, 0.0771, 0.4176], ["Hf", 0.4332, 0.7947, 0.1931], ["O", 0.3234, 0.3896, 0.005], ["Hf", 0.8631, 0.8731, 0.405], ["Hf", 0.6976, 0.5714, 0.8487], ["O", 0.8914, 0.5395, 0.889], ["O", 0.7804, 0.4039, 0.4959], ["O", 0.2196, 0.1199, 0.0438], ["O", 0.4269, 0.1853, 0.8951], ["O", 0.9367, 0.9688, 0.9492], ["O", 0.239, 0.7872, 0.0953], ["O", 0.0602, 0.9418, 0.1785], ["Hf", 0.9471, 0.7163, 0.7907], ["O", 0.4757, 0.344, 0.4422], ["O", 0.6384, 0.7617, 0.1394], ["O", 0.312, 0.589, 0.8103], ["O", 0.3272, 0.6377, 0.5726], ["Hf", 0.0975, 0.742, 0.2379], ["Hf", 0.6144, 0.3517, 0.5876], ["Hf", 0.2449, 0.236, 0.872], ["O", 0.792, 0.7609, 0.9172], ["O", 0.5644, 0.5427, 0.5409], ["O", 0.2992, 0.9171, 0.3057], ["O", 0.222, 0.8442, 0.6606], ["O", 0.647, 0.4764, 0.0156], ["O", 0.5675, 0.5292, 0.2682], ["O", 0.79, 0.6406, 0.6692], ["Hf", 0.3784, 0.7675, 0.754], ["Hf", 0.1299, 0.4377, 0.3096], ["O", 0.652, 0.4076, 0.7636], ["Hf", 0.3346, 0.2283, 0.5101], ["O", 0.7782, 0.6847, 0.4197], ["Sc", 0.7422, 0.6104, 0.2287], ["O", 0.0821, 0.842, 0.414], ["O", 0.5644, 0.6946, 0.7602], ["O", 0.0956, 0.5669, 0.1206], ["O", 0.4833, 0.9759, 0.1357], ["O", 0.2485, 0.4271, 0.4817]]}, "structure_after_r2scan": {"lattice_angstrom": [[10.461, -0.031, -0.004], [-0.031, 9.949, -0.257], [-0.004, -0.257, 10.714]], "sites_fractional": [["O", 0.8346, 0.4503, 0.1481], ["O", 0.7227, 0.9729, 0.2715], ["Hf", 0.3442, 0.8647, 0.4935], ["Hf", 0.6594, 0.7177, 0.5868], ["O", 0.6803, 0.0519, 0.7725], ["Sc", 0.2784, 0.2417, 0.1564], ["Hf", 0.2222, 0.5124, 0.653], ["O", 0.4667, 0.7501, 0.3734], ["O", 0.2054, 0.058, 0.5251], ["O", 0.1293, 0.4202, 0.8933], ["O", 0.7367, 0.2351, 0.2574], ["O", 0.43, 0.8806, 0.9156], ["O", 0.507, 0.86, 0.621], ["O", 0.247, 0.6323, 0.3195], ["O", 0.731, 0.9063, 0.5385], ["Hf", 0.1208, 0.0364, 0.3439], ["O", 0.0946, 0.3115, 0.1572], ["O", 0.6918, 0.0568, 0.0206], ["Hf", 0.981, 0.4192, 0.0198], ["Sc", 0.9228, 0.5593, 0.513], ["Sc", 0.1425, 0.9372, 0.0012], ["Hf", 0.4858, 0.06, 0.9895], ["O", 0.1514, 0.0758, 0.8436], ["Sc", 0.5764, 0.1141, 0.2956], ["O", 0.0157, 0.3533, 0.4237], ["O", 0.249, 0.1876, 0.3306], ["O", 0.8809, 0.7735, 0.205], ["O", 0.5162, 0.2348, 0.1281], ["Hf", 0.4789, 0.4467, 0.107], ["Hf", 0.8513, 0.2512, 0.4013], ["O", 0.1136, 0.7405, 0.9054], ["Hf", 0.8482, 0.085, 0.8509], ["O", 0.8748, 0.2496, 0.9654], ["O", 0.4915, 0.2173, 0.6309], ["Hf", 0.7624, 0.8746, 0.085], ["Hf", 0.5998, 0.0473, 0.6083], ["Hf", 0.0957, 0.0045, 0.6754], ["O", 0.3345, 0.4203, 0.2427], ["Hf", 0.4147, 0.5391, 0.3963], ["O", 0.6983, 0.174, 0.4966], ["O", 0.0515, 0.5762, 0.653], ["O", 0.978, 0.8565, 0.691], ["O", 0.9474, 0.1302, 0.7054], ["Sc", 0.722, 0.2796, 0.0822], ["Hf", 0.2313, 0.5968, 0.9843], ["O", 0.2569, 0.3067, 0.6827], ["O", 0.0083, 0.5926, 0.3475], ["O", 0.9396, 0.0746, 0.4074], ["O", 0.4115, 0.6255, 0.0613], ["O", 0.4558, 0.0384, 0.4528], ["Hf", 0.4244, 0.7917, 0.1924], ["O", 0.3226, 0.3788, 0.0077], ["Hf", 0.8428, 0.8846, 0.3856], ["Hf", 0.7009, 0.5529, 0.8528], ["O", 0.8929, 0.5382, 0.8956], ["O", 0.786, 0.4188, 0.4919], ["O", 0.2858, 0.0909, 0.0333], ["O", 0.4364, 0.1817, 0.8616], ["O", 0.9341, 0.9353, 0.9446], ["O", 0.2402, 0.7852, 0.1011], ["O", 0.0706, 0.9615, 0.1752], ["Hf", 0.9392, 0.7333, 0.8245], ["O", 0.4829, 0.322, 0.418], ["O", 0.6279, 0.7494, 0.1447], ["O", 0.3134, 0.5957, 0.8074], ["O", 0.3301, 0.6584, 0.566], ["Hf", 0.1034, 0.7456, 0.2492], ["Hf", 0.6179, 0.3617, 0.5673], ["Hf", 0.2608, 0.2476, 0.8627], ["O", 0.767, 0.7524, 0.9253], ["O", 0.5596, 0.5505, 0.5299], ["O", 0.2618, 0.8892, 0.3227], ["O", 0.2655, 0.8816, 0.6759], ["O", 0.6336, 0.4445, 0.9958], ["O", 0.5669, 0.5232, 0.2628], ["O", 0.8071, 0.6487, 0.6804], ["Hf", 0.4027, 0.7692, 0.7631], ["Hf", 0.136, 0.4458, 0.3079], ["O", 0.6778, 0.3984, 0.7378], ["Hf", 0.3391, 0.2249, 0.5089], ["O", 0.7773, 0.6842, 0.423], ["Sc", 0.7443, 0.6079, 0.2377], ["O", 0.0372, 0.8517, 0.4067], ["O", 0.5728, 0.6716, 0.7614], ["O", 0.0925, 0.5684, 0.1184], ["O", 0.4769, 0.9803, 0.1734], ["O", 0.2599, 0.4234, 0.4758]]}, "run_times": ["r²SCAN and HSE06 on the channel's crystal in our DFT code (8 atoms): 8 s on 16 vCPUs (Intel Xeon).", "melt, quench and vibrations of the glass with PET-MAD, 6 runs (87 atoms): 2,039 to 2,196 s each on 4 vCPUs (AMD EPYC).", "r²SCAN relaxation of the glass in our DFT code, 6 runs (87 atoms): 123 to 295 s each on 16 vCPUs (AMD EPYC, Intel Xeon).", "levels of the glass in our DFT code, once with HSE06 and twice with dielectric-dependent PBE0, 6 runs (87 atoms): 292 to 955 s each on 16 vCPUs (AMD EPYC, Intel Xeon).", "melt and quench of the insulator on the channel with PET-MAD, 10 runs (267 atoms): 699 to 1,889 s each on 16 vCPUs (AMD EPYC, Intel Xeon).", "r²SCAN relaxation of the stack in our DFT code, 10 runs (363 atoms): 223 to 394 s each on 16 vCPUs (AMD EPYC, Intel Xeon)."]}